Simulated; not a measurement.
{"formula": "AgScO2", "space_group": "R-3m", "property": "point defect", "of": {"defect": "Ag on Sc's site"}, "method": {"name": "DD-RSH-CAM supercell at one k-point, with the atoms held where r²SCAN left them after a search in PBEsol, and corrected for its size", "program": "VASP 6.6.1, with our DFT code for the band gap and the permittivities, and pydefect 0.10.1 for the correction", "known_error": "This sort of defect wasn't checked systematically, but donors' levels deeper than 0.1 eV were 0.4 eV from measured ones on average, and anion vacancies' 0.2 eV."}, "notes": ["Charges from +2 to −4 were calculated, in a supercell of 64 atoms whose images lie 9.7 Å apart. There, at one mean-value k-point, away from Γ, VASP relaxed 28 defect structures with PBEsol, and then, with r²SCAN, the best at each charge that the defect held. A relaxation stops, often at its first step in the second functional, once it is predicted to gain under 4 meV more in the first or 8 meV in the second, and that gain is counted. One that runs out of steps may have up to 50 meV left. The size correction (after Kumagai and Oba) uses a static permittivity of 8.4 to 14.1 by axis.", "VASP then ran DD-RSH-CAM on six of the defect's structures and on the perfect cell, with the atoms held. Those are the states that were stable in r²SCAN or might become so, with any other spin that lay lowest in PBEsol but that neither of the two could hold, and the hybrid hasn't tested any other charge. The valence-band top is the perfect cell's highest level, moved by r²SCAN's step from its k-point to the true top, and the gap of 4.2 eV is DD-RSH-CAM's by our DFT code. DD-RSH-CAM's share of exact exchange falls from 100% at short range to 19% at long range, which is the inverse of the crystal's electronic permittivity, and is half way between at 0.3 Å.", "Where Ag has a partly filled d or f shell, its levels are less sure, since its structures and spins come from semilocal functionals, and a hybrid too can misplace such a shell.", "Each charge's spin was chosen at a k-point that splits degenerate levels, and in PBEsol unless another came close there, so a higher one may be the true one. Only the nearest neighbours are listed, so longer bonds may be left out.", "In our tests on nine oxides of Zn, Cd or main-group metals, DD-RSH-CAM's gap was always wider than the measured one, by 0.7 eV on average. So this gap may be too wide, and levels may lie nearer one edge or both than is given.", "The remaining notes are on the crystal's structure and ground state.", "r²SCAN puts Cu's and Ag's filled d levels too high, so such a compound's gap is typically 0.8 to 1.5 eV too narrow, and can close."], "caution": "Some of these results are doubtful; see the notes after them.", "structure": {"cell": {"a": 3.204, "c": 18.604}, "sites": [["Ag", "3a", 0, 0, 0], ["Sc", "3b", 0, 0, 0.5], ["O", "6c", 0, 0, 0.1116]], "relaxed_in": "r²SCAN", "starting_structure": "a calculated one from the Materials Project"}, "values": {"host_band_gap_eV": 4.24, "stable_charges": [1, 0, -1, -2], "transition_levels": [{"charges": "+1/0", "above_valence_band_eV": 0.35, "below_conduction_band_eV": 3.9}, {"charges": "0/-1", "above_valence_band_eV": 1.52, "below_conduction_band_eV": 2.72}, {"charges": "-1/-2", "above_valence_band_eV": 2.45, "below_conduction_band_eV": 1.8}]}, "ground_state": {"method": "r²SCAN", "program": "our DFT code", "energy_above_hull_meV_per_atom": 0, "magnetic_order": "none"}, "notes_on_the_results": {"notes": ["As the Fermi level rises through the gap, the defect's charge goes from +1 to 0, then −1, then −2. (+1/0) lies 0.35 eV above the valence-band top and 3.90 eV below the conduction-band bottom. (0/−1) lies 1.52 eV above the valence-band top and 2.72 eV below the conduction-band bottom. (−1/−2) lies 2.45 eV above the valence-band top and 1.80 eV below the conduction-band bottom.", "Counting from the valence-band top, the study from r²SCAN's energies, in HSE06's gap of 3.5 eV, has (+2/+1) at 0.30 eV; (+1/0) at 0.61 eV; (0/−1) at 1.32 eV; (−1/−2) at 1.94 eV. That puts (+2/+1) 3.21 eV, (+1/0) 2.91 eV, (0/−1) 2.19 eV and (−1/−2) 1.57 eV below HSE06's conduction-band bottom.", "At a charge of −2, it has 3 O at 2.24 Å, where Sc had 6 O at 2.11 Å (of which 3 O are now 2.84 to 2.86 Å away), and lies 0.9 Å off the site. At a charge of −1, with one unpaired electron and 42% of the atoms' spin on one Ag, it has 6 O at 2.22 to 2.47 Å, where Sc had 6 O at 2.11 Å. At a charge of 0, with two unpaired electrons, it has 6 O at 2.22 Å, where Sc had 6 O at 2.11 Å. At a charge of +1, with one unpaired electron and 70% of the atoms' spin on two O and one Ag, it has 6 O at 2.09 to 2.27 Å, where Sc had 6 O at 2.11 Å.", "In r²SCAN another spin lay about as low at a charge of 0. The hybrid may not have been run with that spin, so such a charge may be more stable than it seems here."]}, "run_times": {"this_property": ["Our DFT code, r²SCAN DFPT permittivity and Born charges with their ground state (4 atoms, 196 k-points, further k-points of its own for the field's response): 12 s on 4 vCPUs (AMD EPYC).", "Our DFT code, RPA@r²SCAN dielectric matrix at one q-point with its ground state (4 atoms, 16 k-points, 495 empty bands, 150 eV screening cutoff): 4 s on 4 vCPUs (AMD EPYC).", "Our DFT code, DD-RSH-CAM single point (4 atoms, 196 k-points): 16 s on 16 vCPUs (AMD EPYC).", "Our DFT code, DD-RSH-CAM's screened stand-in single point with band energies, 2 runs (4 atoms, 196 k-points): 18 s (bands at 1 k-point) and 23 s (bands at 2 k-points) on 16 vCPUs (AMD EPYC).", "Our DFT code, r²SCAN single point (4 atoms, 196 k-points): 5 s on 4 vCPUs (AMD EPYC).", "Our DFT code, HSE06 single point with band energies, 2 runs (4 atoms, 196 k-points): 13 s (bands at 1 k-point) and 21 s (bands at 2 k-points) on 16 vCPUs (AMD EPYC).", "Our DFT code, r²SCAN single point with band energies (4 atoms, 432 k-points, bands at 4 k-points): 6 s on 4 vCPUs (AMD EPYC).", "Our DFT code, r²SCAN DFPT Γ-point phonons, permittivity and Born charges with their ground state (4 atoms, 196 k-points, further k-points of its own for the field's response): 20 s on 4 vCPUs (AMD EPYC).", "pydefect, finite-size charge corrections, 32 runs: 2 to 5 s each on 4 vCPUs, summing to 1.8 min.", "Its runs, timed or not, include those on the perfect crystal, and the semilocal search for the defect's structures."]}}